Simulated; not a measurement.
{"formula": "MnNi2", "space_group": "I4_1/amd", "property": "orbital make-up of the electronic states", "method": {"name": "r²SCAN, with Löwdin's projections of the states", "program": "our DFT code", "known_error": "In our tests on 61 crystals, our DFT code and VASP agreed within 0.05 eV on a centre and 1 point on a share nine times in ten, but another choice of orbitals often changes a share by 10 to 60% of itself, and typically moves a centre by 0.1 eV, or by 0.3 for an early metal's d and 0.7 for a metal's p."}, "notes": ["Our DFT code projects the states on free atoms' orbitals, made orthogonal by Löwdin's method, and our own script averages over energy, so counts and shares are approximate.", "A shell's centre is the mean energy of the middle 80% of its filled states, over all its element's atoms, and its marks are the means around their 10% and 90% points. Its count includes its share of the bonds, so a formally empty shell has one too.", "Energies are from the Fermi level, and states are counted down to −12 eV. A shell may have gaps between its marks, so its centre is a mean and needn't be a level. Weight in a distant band can pull a mark far out, and the centre too.", "Densities of states are of both spins, and are converged to about 5%, except beside narrow peaks and in dips. Those at the Fermi level are averaged over about 0.1 eV, so beside a steep edge they take in its tail.", "The rest of the states lies in shells that aren't named, such as most elements' outer s, or in no orbital, as between the atoms. Most metals' empty p shells aren't projected on, so their neighbours' counts and shares take in part of that weight.", "The remaining notes are on the crystal's structure and ground state.", "r²SCAN can give a metal moments that are too large, or that the real one lacks, and can choose the wrong order.", "r²SCAN's large moments on Mn made several metals' volumes over 5% too large in our tests."], "caution": "The crystal's structure or ground state is in some doubt; see the notes after the results.", "values": {"filled_shells": {"Mn 3d": {"electrons_per_atom": 5.7, "centre_eV": -2.45, "lower_mark_eV": -4.5, "upper_mark_eV": -0.7}, "Ni 3d": {"electrons_per_atom": 8.8, "centre_eV": -2.0, "lower_mark_eV": -3.8, "upper_mark_eV": -0.7}}, "states_at_the_fermi_level_per_eV_per_atom": 0.51, "mean_states_per_eV_per_atom_in_ranges_from_the_fermi_level": {"−1.5 to 0 eV": 2.0, "−0.3 to 0 eV": 0.73, "0 to 0.3 eV": 0.42, "0 to 1.5 eV": 0.43}, "shares_at_the_fermi_level_percent": {"Ni 3d": 66, "Mn 3d": 15, "the rest": 19}, "states_at_the_fermi_level_per_eV_per_atom_of_its_element": {"Mn 3d": 0.23, "Ni 3d": 0.51}}, "structure": {"origin_choice": 2, "cell": {"a": 3.547, "c": 21.95}, "sites": [["Mn", "8e", 0, 0.25, 0.2954], ["Ni", "8e", 0, 0.25, 0.125], ["Ni", "8e", 0, 0.25, 0.793]], "relaxed_in": "r²SCAN", "starting_structure": "a calculated one from the Alexandria database"}, "ground_state": {"method": "r²SCAN", "program": "our DFT code", "energy_above_hull_meV_per_atom": 40, "magnetic_order": "ferromagnetic", "kind_of_order_is_decided_in_this_method": false}, "notes_on_the_results": {"notes": ["Within 1.5 eV of the Fermi level the density of states, per eV and atom and averaged over about 0.1 eV, is highest (2.83) at −0.95 eV. Within 1.5 eV of the Fermi level it is lowest (0.28) at +0.95 eV.", "The remaining notes are on the crystal's structure and ground state.", "The magnetic order is undecided, since the lowest states are too close to rank with confidence."]}, "run_times": {"this_property": ["Our DFT code, r²SCAN single point with density of states (12 atoms, 10×10×10 k-mesh, 19×19×19 k-mesh for the density of states, spin-polarised): 1.8 min on 16 vCPUs (AMD EPYC)."]}}